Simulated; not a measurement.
{"formula": "SrCoGa2", "space_group": "Cmcm", "property": "Bader charges", "method": {"name": "r²SCAN, with Bader's analysis of the density", "program": "our DFT code", "known_error": "In our tests on over 100 crystals, our DFT code's and VASP's mean charges of an element differed by 0.01 e in the median, and by about 0.3 e at most, in perchlorates, where our DFT code's match a calculation with all the electrons."}, "notes": ["A Bader charge is not an oxidation state: in a salt it's usually smaller, and in an alloy it also counts how the atoms share the space.", "Our own script averages the atoms' charges, and gives any maximum of the density on a bond between two like atoms of a non-metal or metalloid to those atoms.", "Electrons between the atoms, as in an electride, count as an atom's unless the density has a maximum there.", "The remaining notes are on the crystal's structure and ground state.", "r²SCAN puts the magnetic metals Cr, Fe and Co too low in energy beside many of their compounds, so one that has been made can seem unstable, most of all where that element is among its competing phases.", "r²SCAN can give a metal moments that are too large, or that the real one lacks, and can choose the wrong order."], "values": {"mean_charges_e": {"Sr": 1.33, "Co": -0.53, "Ga": -0.4}, "mean_basin_volumes_Å3": {"Sr": 20.1, "Co": 17.2, "Ga": 22.5}}, "structure": {"cell": {"a": 4.013, "b": 11.437, "c": 7.172}, "sites": [["Sr", "4c", 0, 0.0495, 0.25], ["Co", "4c", 0, 0.7736, 0.25], ["Ga", "8f", 0, 0.3223, 0.0609]], "relaxed_in": "r²SCAN", "starting_structure": "a guess, made by putting other elements into a known structure and scaling its cell"}, "ground_state": {"method": "r²SCAN", "program": "our DFT code", "energy_above_hull_meV_per_atom": 169, "magnetic_order": "antiferromagnetic"}, "run_times": {"this_property": ["Our DFT code, r²SCAN single point with Bader charges (8 atoms, 540 k-points, spin-polarised): 4.3 min on 16 vCPUs (AMD EPYC)."]}}